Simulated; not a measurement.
{"formula": "C26H30Cl2F2N4O2Pd", "space_group": "P-1", "property": "band gap under pressure", "method": {"name": "r²SCAN+rVV10, from cells of slightly less and more volume with the shape and atoms relaxed, at 0 K", "program": "dft", "known_error": "In our tests of r²SCAN on nine mostly stiff crystals without moments, the gap's dE/d ln V was on average 1.0 eV from the measured one and its dE/dP 7 meV per GPa, though a soft crystal's error per GPa can be many times that."}, "notes": ["Its molecules, chains or layers are only weakly bound to one another, so the modulus, and any slope per GPa, is rough.", "The remaining notes are on the crystal's structure and ground state.", "In a crystal of molecules, the gap in r²SCAN+rVV10 was typically 35 to 45% narrower than by G₀W₀ in our tests."], "caution": "Some of these results are doubtful; see the notes after them.", "structure": {"cell": {"a": 7.058, "b": 9.301, "c": 10.74, "alpha": 107.43, "beta": 103.42, "gamma": 102.59}, "sites": [["N", "2i", 0.2221, 0.201, 0.1375], ["N", "2i", 0.2627, 0.1148, 0.32], ["H", "2i", 0.0469, 0.3929, 0.6442], ["H", "2i", 0.0354, 0.4002, 0.0569], ["H", "2i", 0.1119, 0.8174, 0.2825], ["H", "2i", 0.2005, 0.5049, 0.2288], ["H", "2i", 0.1661, 0.2271, 0.8825], ["H", "2i", 0.2374, 0.9135, 0.7792], ["H", "2i", 0.1574, 0.0114, 0.2521], ["H", "2i", 0.2621, 0.5553, 0.0938], ["H", "2i", 0.3894, 0.1323, 0.7055], ["H", "2i", 0.3645, 0.6484, 0.8263], ["H", "2i", 0.4034, 0.375, 0.9329], ["H", "2i", 0.377, 0.6383, 0.5975], ["H", "2i", 0.399, 0.1874, 0.9424], ["H", "2i", 0.4098, 0.4623, 0.7643], ["H", "2i", 0.4428, 0.4648, 0.3965], ["Pd", "1a", 0, 0, 0], ["C", "2i", 0.0459, 0.7234, 0.4306], ["C", "2i", 0.0821, 0.7544, 0.5698], ["C", "2i", 0.1336, 0.8441, 0.3914], ["C", "2i", 0.1947, 0.4565, 0.1214], ["C", "2i", 0.2082, 0.8978, 0.6714], ["C", "2i", 0.252, 0.9935, 0.4902], ["C", "2i", 0.292, 0.0174, 0.6299], ["C", "2i", 0.3188, 0.2234, 0.263], ["C", "2i", 0.3158, 0.3384, 0.1021], ["C", "2i", 0.3212, 0.2776, 0.9558], ["C", "2i", 0.3359, 0.1331, 0.457], ["C", "2i", 0.47, 0.5893, 0.7893], ["C", "2i", 0.4929, 0.374, 0.3339], ["O", "2i", 0.4546, 0.2576, 0.5448], ["Cl", "2i", 0.2411, 0.869, 0.0263], ["F", "2i", -0.0076, 0.6392, 0.6086]], "relaxed_in": "r²SCAN+rVV10", "starting_structure": "a measured one from the Crystallography Open Database"}, "values": {"gap_slope_with_pressure_meV_per_GPa": -10.8, "gap_slope_with_log_volume_eV": 0.13, "least_direct_gap_slope_with_log_volume_eV": 0.05, "hydrostatic_bulk_modulus_GPa": 11.8}, "ground_state": {"method": "r²SCAN+rVV10", "program": "dft", "energy_above_hull_meV_per_atom": 197, "band_gap_eV": 2.73, "magnetic_order": "none"}, "notes_on_the_results": {"notes": ["With 2% less and more volume (steps of 0.02 in ln V), and the shape and atoms relaxed, the pressure changes by +0.26 and −0.21 GPa, which is a bulk modulus of 11.8 GPa. Each 1% of volume changes a by 0.68%, b by 0.22% and c by 0.18%, and the angles too.", "The r²SCAN+rVV10 gap changes by −2 meV when squeezed and by +3 meV when stretched, so dE/d ln V is 0.13 eV and dE/dP is −10.8 meV per GPa.", "The least direct gap changes by 0 meV when squeezed and by +2 meV when stretched, so its dE/d ln V is 0.05 eV and its dE/dP is −4.4 meV per GPa. The two sides differ, so that slope is rough.", "A slope of under 1 eV in the volume is within the method's error, so even its sign is unsure.", "The remaining notes are on the crystal's structure and ground state.", "Its volume ends 5% smaller than in the measured structure from which it began. The calculation leaves out thermal and zero-point expansion."]}, "run_times": {"this_property": ["r²SCAN+rVV10 relaxation in a fixed cell, 11 runs (67 atoms, 80 k-points): from 43 s (1 step) to 3.3 min (11 steps) on 16 vCPUs (Intel Xeon), summing to 24 min.", "r²SCAN+rVV10 single point with band energies, 3 runs (67 atoms): from 26 s (20 k-points, bands at 65 k-points) to 90 s (16 k-points, bands at 65 k-points) on 16 vCPUs (Intel Xeon), summing to 2.5 min.", "Together these used 7.2 vCPU-hours."]}}